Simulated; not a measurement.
{"formula": "KPb2Cl5", "space_group": "P2_1/c", "property": "the phonon spectrum, its stability, and the vibrational entropy and zero-point energy", "method": {"name": "harmonic phonons, starting from the crystal as relaxed in r²SCAN+rVV10", "program": "dft", "settings": {"functional": "PBEsol"}, "run_in": "PBEsol", "as_run": ["The crystal was first relaxed again in that method, from 26.89 to 26.81 Å³ per atom.", "The LO–TO splitting is from Born charges and ε∞ found by perturbation theory with PBEsol."], "by_quantity": ["standard entropy: PBEsol, harmonic, at 298 K, on the crystal relaxed again in that", "heat capacity: PBEsol, harmonic, at constant volume, at 298 K, on the crystal relaxed again in that", "highest phonon at Γ without LO–TO splitting: PBEsol, harmonic, on the crystal relaxed again in that"], "in_general": "Force constants come from frozen waves, after relaxing the crystal again if the functional is another, and the LO–TO splitting from Born charges. Anharmonicity is left out, so a structure that heat keeps stable can have imaginary modes. Soft modes depend strongly on the cell, and therefore on the functional. Nine in ten simple crystals' entropies lie within 6% of measured ones (76 tests; CRC Handbook; Robie and Hemingway, 1995). The DFT code gives the forces and Born charges. Our own scripts find the force constants and frequencies at the calculated wavevectors. phonopy interpolates between them, and the scripts sum over its modes."}, "notes": ["Harmonic phonons with PBEsol, by frozen waves at 8 distinct wavevectors, interpolated by phonopy from a superlattice that is at least 15 Å across. The crystal was first relaxed again in that method, from 26.89 to 26.81 Å³ per atom. The LO–TO splitting is from Born charges and ε∞ found by perturbation theory with PBEsol.", "Dispersion: the lowest and highest modes' frequencies in cm⁻¹ along three lines from Γ, in the reciprocal axes of the conventional cell, up to the wave that doubles the primitive cell. A point with * is interpolated. At ζ = 0 the modes have the field of a long wave along that line."], "values": {"has_no_imaginary_phonon_by_PBEsol": true, "lowest_optical_phonon_at_Γ_(negative_if_imaginary)_by_PBEsol_in_cm⁻¹": 30, "highest_phonon_at_Γ_without_the_LO_shift_by_PBEsol_in_cm⁻¹": 213, "lowest_phonon_among_the_waves_that_double_the_cell_(negative_if_imaginary)_by_PBEsol_in_cm⁻¹": 20, "most_imaginary_phonon_(negative_or_0_if_there_is_none)_by_PBEsol_in_cm⁻¹": 0, "top_of_the_phonon_spectrum_by_PBEsol_in_cm⁻¹": 223, "mean_phonon_frequency_by_PBEsol_in_cm⁻¹": 109, "ratio_of_the_lowest_phonon_gap's_upper_edge_to_its_lower_(1_if_there_is_no_gap)_by_PBEsol": 1, "zero-point_energy_by_PBEsol_in_meV_per_atom": 20.3, "vibrational_entropy_at_298_K_by_PBEsol_in_J/(K·mol_of_atoms)": 44.8, "harmonic_heat_capacity_at_298_K_by_PBEsol_in_J/(K·mol_of_atoms)": 24.3}, "structure": {"cell": {"a": 8.81, "b": 7.871, "c": 12.409, "beta": 89.98}, "sites": [["K", "4e", 0.0088, 0.0513, 0.3302], ["Pb", "4e", 0.2449, 0.5689, 0.4931], ["Pb", "4e", 0.5065, 0.0124, 0.3248], ["Cl", "4e", 0.0422, 0.1786, 0.0843], ["Cl", "4e", 0.2638, 0.6891, 0.7222], ["Cl", "4e", 0.2702, 0.156, 0.8113], ["Cl", "4e", 0.2747, 0.5386, 0.9988], ["Cl", "4e", 0.4571, 0.1671, 0.0978]], "relaxed_in": "r²SCAN+rVV10", "starting_structure": "a measured one from the Crystallography Open Database"}, "notes_on_the_results": {"notes": ["Structure in PBEsol: {\"group\": \"P2_1/c\", \"cell\": {\"a\": 8.773, \"b\": 7.855, \"c\": 12.452, \"beta\": 89.96}, \"sites\": [[\"K\", \"4e\", 0.0089, 0.0459, 0.3291], [\"Pb\", \"4e\", 0.2469, 0.5685, 0.4939], [\"Pb\", \"4e\", 0.5063, 0.011, 0.3235], [\"Cl\", \"4e\", 0.0402, 0.1739, 0.0867], [\"Cl\", \"4e\", 0.2669, 0.6915, 0.7201], [\"Cl\", \"4e\", 0.275, 0.1588, 0.8136], [\"Cl\", \"4e\", 0.2771, 0.5424, 0.9982], [\"Cl\", \"4e\", 0.4573, 0.1649, 0.1006]]} Neighbours: K has 9 Cl (8 at 3.13 to 3.46 and 1 at 3.90 Å). Pb1 has 7 Cl at 2.83 to 3.07 Å. Pb2 has 8 Cl at 2.89 to 3.30 Å. Cl1 has 2 Pb at 2.83 and 2.87 Å and 3 K (1 at 3.13, 1 at 3.19 and 1 at 3.90 Å). Cl2 and Cl4 have 3 Pb at 2.93 to 3.12 Å and 2 K at 3.23 to 3.30 Å. Cl3 has 3 Pb (1 at 2.88, 1 at 2.89 and 1 at 3.30 Å, the nearest two 103° apart) and 2 K at 3.30 and 3.46 Å. Cl5 has 4 Pb at 2.90 to 3.06 Å.", "Stability: no mode is imaginary at the wavevectors that were calculated, and the interpolation finds none between them, though it can miss a weak instability to a uniform strain.", "At Γ the optical modes are at 30, 33, 34, 36, 38, 38, 38, 41, 41, 43, 44 (×2), 49, 49, 52, 53, 56, 57, 61, 63, 65, 66, 70, 71, 72, 73, 74, 76, 78, 80, 82, 87, 87, 88, 88, 88, 95, 99, 101, 101, 103, 103, 103, 107, 108, 109, 109, 111, 113, 113, 114, 116, 123, 124, 124, 124, 125, 125, 127, 129, 131, 131, 133, 136, 136, 140, 143, 144, 148, 149, 150, 153 (×2), 153, 155, 157, 159, 160, 162, 163, 170, 171, 172, 174, 184, 191, 194, 194, 202, 205, 207, 212 and 213 cm⁻¹. That is without the field of a longitudinal wave, with which the highest is 223 cm⁻¹. No mode elsewhere is higher.", "On the zone's boundary, where a wave doubles the cell, the lowest mode at each point is 20 cm⁻¹ at q = (0, 0, 1/2), 23 cm⁻¹ at q = (1/2, 0, 0), 27 cm⁻¹ at q = (1/2, 0, 1/2), 27 cm⁻¹ at q = (0, 1/2, 0), 29 cm⁻¹ at q = (1/2, 1/2, 1/2), 29 cm⁻¹ at q = (1/2, 1/2, 0) and 32 cm⁻¹ at q = (0, 1/2, 1/2). The softest has 72% of its kinetic energy on Pb and 22% on Cl. Pb moves furthest. Here q is in the reciprocal axes of the conventional cell.", "The spectrum has no gap wider than 6 cm⁻¹.", "The mean frequency is 109 cm⁻¹. By element it is 91 for K, 60 for Pb and 132 for Cl. At 298 K the root-mean-square displacement along one axis, averaged over all directions, is 0.190 Å for K, 0.141 Å for Pb and 0.156 Å for Cl.", "The zero-point energy is 20.3 meV per atom, and the vibrational free energy, with it, is −59 meV per atom at 298 K, −229 at 600 K and −515 at 1000 K. At 298 K the entropy is 44.8 and the heat capacity at constant volume 24.3 J/(K·mol of atoms), which is 97% of 3R. These leave out anharmonicity and thermal expansion.", "Along (ζ, 0, 0), ζ = 0: 0 (×3), 30, 33, 34, 36, 38, 38, 39, 41, 41, 43, 44, 44, 49, 49, …, 204, 207, 212, 212, 213; ζ = 1/4*: 14, 15, 26, 31, 32, 34, 37 (×2), 38, 39, 41, 41, 43, 44, 47, 49, …, 203, 207, 211, 211, 213; ζ = 1/2: 23, 24, 30, 30, 35, 36, 37, 37, 38, 38, 38, 41, 45, 45, 49, …, 203, 207, 208, 210, 213.", "Along (0, ζ, 0), ζ = 0: 0 (×3), 30, 33, 34, 36, 38, 38, 39, 41, 41, 44 (×2), 49, 49, 49, 52, …, 202, 205, 207, 213, 223; ζ = 1/4*: 16, 18, 26, 33, 34, 35, 35, 36, 37, 39, 41, 42, 42, 45, 46, …, 203, 205, 208, 214, 220; ζ = 1/2: 27 (×2), 31 (×2), 34 (×2), 36 (×2), 39 (×2), 42 (×2), 43 (×2), 46 (×2), 50 (×2), 53 (×2), 58 (×2), 60 (×2), 66 (×2), 70 (×2), 72 (×2), …, 181 (×2), 190 (×2), 197 (×2), 212 (×2), 212 (×2).", "Along (0, 0, ζ), ζ = 0: 0 (×3), 30, 33, 34, 36, 38, 38, 38, 41, 41, 43, 44, 44, 49, 49, …, 202, 207, 208, 212, 213; ζ = 1/4*: 10, 11, 18, 29, 29, 33, 34, 37, 39, 41 (×2), 42, 44, 45, 47, 48, …, 202 (×2), 208, 208, 212, 213; ζ = 1/2: 20 (×2), 21 (×2), 33 (×2), 35 (×2), 40 (×2), 41 (×2), 46 (×2), 48 (×2), 50 (×2), 55 (×2), 56 (×2), 61 (×2), 67 (×2), 72 (×2), 74 (×2), …, 187 (×2), 194 (×2), 202 (×2), 208 (×2), 212 (×2)."]}, "run_times": {"this_calculation": ["PBEsol single point, 50 runs (32 atoms): from 19 s to 72 s (both of those: 16 k-points) on 4 vCPUs, summing to 37 min.", "PBEsol single point, 168 runs (64 atoms): from 15 s to 53 s (both of those: 8 k-points) on 16 vCPUs, summing to 86 min.", "PBEsol relaxation, 2 runs (32 atoms): 58 s (48 k-points, 2 steps) and 80 s (18 k-points, 8 steps) on 16 vCPUs (Intel Xeon).", "PBEsol single point with band energies, 5 runs (32 atoms, 18 k-points): from 8 s (bands at 8 k-points) to 60 s (bands at 59 k-points) on 16 vCPUs (AMD EPYC), summing to 3.0 min.", "PBEsol DFPT permittivity and Born charges with their ground state (32 atoms, 18 k-points, 96-point k-mesh for the field's response in a reduced basis): 3.4 min on 16 vCPUs (AMD EPYC).", "phonopy, phonon spectrum and thermal properties from given force constants (32 atoms): 9 s on 4 vCPUs (Intel Xeon).", "phonopy, phonon dispersion from given force constants (32 atoms): 2 s on 4 vCPUs (Intel Xeon).", "Together these used 28 vCPU-hours."]}}